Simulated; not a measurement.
{"formula": "Sc4Nb2Al3C3", "space_group": "C2/c", "property": "Bader charges", "method": {"name": "r²SCAN, with Bader's analysis of the density", "program": "our DFT code", "known_error": "In our tests on over 100 crystals, our DFT code's and VASP's mean charges of an element differed by 0.01 e in the median, and by about 0.3 e at most, in perchlorates, where our DFT code's match a calculation with all the electrons."}, "notes": ["A Bader charge is not an oxidation state: in a salt it's usually smaller, and in an alloy it also counts how the atoms share the space.", "Our own script averages the atoms' charges, and gives any maximum of the density on a bond between two like atoms of a non-metal or metalloid to those atoms.", "Electrons between the atoms, as in an electride, count as an atom's unless the density has a maximum there."], "values": {"mean_charges_e": {"Sc": 1.58, "Nb": 1.19, "Al": -0.87, "C": -2.03}, "mean_basin_volumes_Å3": {"Sc": 10.9, "Nb": 15.3, "Al": 26.0, "C": 14.7}}, "structure": {"cell": {"a": 9.756, "b": 5.641, "c": 14.67, "beta": 103.27}, "sites": [["Sc", "8f", 0.1141, 0.0746, 0.0903], ["Sc", "8f", 0.2146, 0.0887, 0.4097], ["Nb", "8f", 0.0611, 0.4126, 0.9229], ["Al", "4e", 0, 0.867, 0.25], ["Al", "8f", 0.1413, 0.4429, 0.2487], ["C", "4c", 0.25, 0.25, 0], ["C", "8f", 0.0787, 0.2637, 0.4999]], "relaxed_in": "r²SCAN", "starting_structure": "a calculated one from the Open Quantum Materials Database"}, "ground_state": {"method": "r²SCAN", "program": "our DFT code", "energy_above_hull_meV_per_atom": 72, "magnetic_order": "none"}, "run_times": {"this_property": ["Our DFT code, r²SCAN single point with Bader charges (24 atoms, 243 k-points): 21 s on 16 vCPUs (AMD EPYC)."]}}